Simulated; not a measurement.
{"formula": "CaPdAs", "space_group": "I4_1md", "property": "orbital make-up of the electronic states", "method": {"name": "r²SCAN, with Löwdin's projections of the states", "program": "our DFT code", "known_error": "In our tests on 61 crystals, our DFT code and VASP agreed within 0.05 eV on a centre and 1 point on a share nine times in ten, but another choice of orbitals often changes a share by 10 to 60% of itself, and typically moves a centre by 0.1 eV, or by 0.3 for an early metal's d and 0.7 for a metal's p."}, "notes": ["Our DFT code projects the states on free atoms' orbitals, made orthogonal by Löwdin's method, and our own script averages over energy, so counts and shares are approximate.", "A shell's centre is the mean energy of the middle 80% of its filled states, over all its element's atoms, and its marks are the means around their 10% and 90% points. Its count includes its share of the bonds, so a formally empty shell has one too.", "Energies are from the Fermi level, and states are counted down to −12 eV, or −17 for As 4s and As 4p. A shell may have gaps between its marks, so its centre is a mean and needn't be a level. Weight in a distant band can pull a mark far out, and the centre too.", "Densities of states are of both spins, and are converged to about 5%, except beside narrow peaks and in dips. Those at the Fermi level are averaged over about 0.1 eV, so beside a steep edge they take in its tail.", "The rest of the states lies in shells that aren't named, such as most elements' outer s, or in no orbital, as between the atoms. Most metals' empty p shells aren't projected on, so their neighbours' counts and shares take in part of that weight.", "The empty d shell of Ca is projected on for the shares, and not for the counts.", "The d shell of Ca is wide enough to take in part of the neighbours' states, so its weight at the Fermi level can be too high."], "structure": {"cell": {"a": 4.138, "c": 14.964}, "sites": [["Ca", "4a", 0, 0, 0], ["Pd", "4a", 0, 0, 0.4173], ["As", "4a", 0, 0, 0.5804]], "relaxed_in": "r²SCAN", "starting_structure": "a calculated one from the Open Quantum Materials Database"}, "values": {"filled_shells": {"Pd 4d": {"electrons_per_atom": 9.4, "centre_eV": -3.25, "lower_mark_eV": -4.8, "upper_mark_eV": -1.6}, "As 4s": {"electrons_per_atom": 1.7, "centre_eV": -11.19, "lower_mark_eV": -11.6, "upper_mark_eV": -6.6}, "As 4p": {"electrons_per_atom": 4.2, "centre_eV": -2.95, "lower_mark_eV": -5.0, "upper_mark_eV": -0.6}}, "states_at_the_fermi_level_per_eV_per_atom": 0.32, "mean_states_per_eV_per_atom_in_ranges_from_the_fermi_level": {"−1.5 to 0 eV": 0.58, "−0.3 to 0 eV": 0.36, "0 to 0.3 eV": 0.3, "0 to 1.5 eV": 0.31}, "shares_at_the_fermi_level_percent": {"As 4p": 46, "Pd 4d": 28, "Ca 3d": 16, "As 4s": 2, "the rest": 8}, "states_at_the_fermi_level_per_eV_per_atom_of_its_element": {"Ca 3d": 0.15, "Pd 4d": 0.27, "As 4s": 0.019, "As 4p": 0.44}}, "ground_state": {"method": "r²SCAN", "program": "our DFT code", "energy_above_hull_meV_per_atom": 0, "magnetic_order": "none"}, "notes_on_the_results": {"notes": ["Within 1.5 eV of the Fermi level the density of states, per eV and atom and averaged over about 0.1 eV, is highest (0.79) at −0.85 eV. Within 1.5 eV of the Fermi level it is lowest (0.25) at +1.30 eV."]}, "run_times": {"this_property": ["Our DFT code, r²SCAN single point with density of states, 2 runs (6 atoms, 9×9×9 k-mesh, 17×17×17 k-mesh for the density of states): 46 to 60 s each on 16 vCPUs (Intel Xeon).", "Of these, the runs added for the analysis of the shells (methods run: r²SCAN) used 16 vCPU-minutes.", "Of these, the runs added for the analysis of the Fermi level (methods run: r²SCAN) used 12 vCPU-minutes.", "A calculation may also rest on runs that weren't added for it."]}}